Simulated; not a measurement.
{"formula": "MgPd2Ga2", "space_group": "P4/mbm", "property": "electric field gradients and quadrupole couplings", "method": {"name": "r²SCAN", "program": "our DFT code", "known_error": "In our tests on 74 crystals, 83 quadrupole couplings of various elements lay typically 10% from the measured ones, and within 25% four times in five, though small ones can be far off."}, "notes": ["The gradients are for atoms at rest. Vzz is the tensor's principal value of largest size. A coupling is the size of eQVzz/h, for the isotope's tabulated quadrupole moment Q (Stone, IAEA, INDC(NDS)-0833, 2021).", "The gradient at Pd is what is left of large parts that cancel. In our repeats of gradients over 0.3 × 10²¹ V/m² that passed our other checks, our DFT code's and VASP's sizes differed by over a quarter at 3 of 36 sites of Pd and 12 of 55 of Pt."], "caution": "Some of these results are doubtful; see the notes after them.", "values": {"sites": {"Mg": {"Vzz_1e21_V_per_m2": 0.21, "asymmetry": 0.0, "isotope": "25Mg", "quadrupole_coupling_size_MHz": 1.0, "highest_NQR_line_MHz": 0.301}, "Pd": {"Vzz_1e21_V_per_m2": -5.26, "asymmetry": 0.07, "isotope": "105Pd", "quadrupole_coupling_size_MHz": 84.0, "highest_NQR_line_MHz": 25.2}, "Ga": {"Vzz_1e21_V_per_m2": -3.86, "asymmetry": 0.04, "Vzz_axis": "at right angles to c (towards a neighbouring Ga)", "isotope": "69Ga", "quadrupole_coupling_size_MHz": 16.0, "highest_NQR_line_MHz": 7.99}}}, "structure": {"cell": {"a": 7.227, "c": 2.998}, "sites": [["Mg", "2a", 0, 0, 0], ["Pd", "4h", 0.1707, 0.6707, 0.5], ["Ga", "4g", 0.3715, 0.8715, 0]], "relaxed_in": "r²SCAN", "starting_structure": "a calculated one from the Alexandria database"}, "ground_state": {"method": "r²SCAN", "program": "our DFT code", "energy_above_hull_meV_per_atom": 45, "magnetic_order": "none"}, "notes_on_the_results": {"notes": ["Among the atoms of Ga, Vzz lies along 2 different directions.", "By Löwdin's projections, Ga's p orbital along the axis of Vzz holds 0.86 electrons, and the two across it 0.86 each on average. These counts move charge from anions to cations, so they compare only between sites with like neighbours, and to about 0.03 electron. In our tests an imbalance of under 0.2 electron followed the gradient poorly.", "At Mg and Pd, a coarser mesh of k-points may change the gradient by up to a quarter, or by 0.04 × 10²¹ V/m² where it is small.", "The remaining notes are on the crystal's structure and ground state.", "Another structure of this formula, one from Alexandria in space group C2/c, lies 16 meV per atom below the crystal."]}, "run_times": {"this_property": ["Our DFT code, r²SCAN single point with electric field gradients (10 atoms, 2,432 k-points): 25 s on 16 vCPUs (Intel Xeon).", "Our DFT code, r²SCAN single point with electric field gradients (10 atoms, 1,176 k-points): 32 s on 4 vCPUs (Intel Xeon).", "Our DFT code, r²SCAN single point (10 atoms, 550 k-points): 38 s on 4 vCPUs (Intel Xeon).", "Together these used 11 vCPU-minutes."]}}